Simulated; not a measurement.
{"formula": "MgNbVO6", "space_group": "P4_2nm", "property": "Pockels effect", "method": {"name": "r²SCAN perturbation theory for χ⁽²⁾, the Raman tensors, the Born charges and the vibrations at Γ, in a clamped cell at 0 K and at low optical frequency", "program": "The DFT code, with our own scripts for combining those by Veithen, Gonze and Ghosez's formula", "known_error": "In our tests of χ⁽²⁾, from which the electrons' part follows, on CdTe, ZnGeP₂, GaAs and ZnO, whose gaps in r²SCAN are under 1.5 eV, the largest entries were 1.2, 1.2, 1.35 and 3.2 times those measured with infrared light (ZnO's by Zu et al., arXiv:2304.14532), and a smaller entry was far rougher."}, "notes": ["The electrons' response keeps r²SCAN's own gap, which is about 1.3 eV on its k-mesh, though a mesh can miss the band edges. The electrons' part of r doesn't rest on the vibrations, and is given for its own best directions.", "The remaining notes are on the crystal's structure and ground state.", "The gap in r²SCAN is typically 20 to 30% too narrow, by our tests."], "values": {"largest_r_pm_per_V": null, "largest_n3r_pm_per_V": null, "largest_n3r_over_the_permittivity_along_the_field_pm_per_V": null, "largest_electrons_part_pm_per_V": 1.96, "refractive_indices_for_light_polarised": {"across c": 2.675, "along c": 2.686}}, "structure": {"cell": {"a": 4.641, "c": 8.901}, "sites": [["Mg", "2a", 0, 0, 0], ["Nb", "2a", 0, 0, 0.3316], ["V", "2a", 0, 0, 0.6673], ["O", "4c", 0.1865, 0.1865, 0.5166], ["O", "4c", 0.198, 0.198, 0.824], ["O", "4c", 0.2104, 0.2104, 0.1809]], "relaxed_in": "r²SCAN", "starting_structure": "a calculated one from the Alexandria database"}, "ground_state": {"method": "r²SCAN", "program": "dft", "energy_above_hull_meV_per_atom": 101, "magnetic_order": "none"}, "notes_on_the_results": {"notes": ["No r is given. A vibration at Γ is imaginary, at 235i cm⁻¹, so in r²SCAN the crystal would distort, unless zero-point motion or heat holds it. The ions' response is given only at a minimum. That vibration's kinetic energy is 43% V, 33% Nb and 22% O. Moving the atoms along the vibration at 235i cm⁻¹ would lower the space group to Cm or Pc, or further, depending on how its components are combined."]}, "run_times": {"this_property": ["r²SCAN DFPT Raman tensors and χ⁽²⁾ with their ground state (18 atoms, 75 k-points, further k-points of its own for the field's response): 1.8 min on 16 vCPUs (Intel Xeon).", "r²SCAN DFPT Γ-point phonons, permittivity and Born charges with their ground state (18 atoms, 128 k-points, further k-points of its own for the field's response): 72 s on 16 vCPUs (Intel Xeon).", "Together these used 47 vCPU-minutes."]}}